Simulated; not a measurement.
{"material": "amorphous Be₀.₈La₀.₂O₁.₁ on GaN", "family": "amorphous insulators on GaN and silicon carbide", "design": {"channel": "GaN", "host": "Be", "guest": "La", "share": 0.2, "nitrogen": 0}, "what": "one periodic stack of amorphous Be₀.₈La₀.₂O₁.₁ and GaN(0001), with two interfaces", "formula": "Be56Ga120La14H18N120O86", "method": "Quenched from the melt with the learned potential PET-MAD, and partly relaxed in r²SCAN with the channel's inner planes held. The barriers use this stack's line-up, HSE06 edges for the channel, and dielectric-dependent PBE0 edges for the vibrating glass. The channel is two mirrored halves, whose backs are capped with hydrogen and face each other across a gap.", "check_against_measurements": {"summary": "Barriers for holes were compared with 18 photoemission values from three groups, mostly of simple oxides on GaN. A change of insulator within one group's values was 0.63 eV off, against 1.03 eV for predicting no change, but among the metal oxides alone it was hardly better than predicting no change. Barriers for electrons failed the same check (1.6 eV off, no better than no change), and oxynitrides, the interface's own dipole and the other properties are unchecked.", "properties": {"barrier for holes": {"bar": "missed, with an error in a change of 0.63 eV, where 0.5 was allowed and predicting no change gives 1.03", "least_change_taken_as_resolved": "0.65 eV"}}, "failed": {"barrier for electrons": "an error in a change of 1.63 eV, against a bar of 0.50 and 1.60 for predicting no change"}}, "known_limit": "Against 12 measured cases on GaN and SiC, ten of this method's conduction edges were within about 0.8 eV, as often high as low. MgO's was about 3 eV too low, and that of an oxide of Al and Ti 1.5 eV too high. So a change in the barrier for electrons between insulators was no better than predicting none.", "caveats": ["By our own rule, a cell is partly crystallised if its cations' strongest Bragg peak is over half a perfect crystal's. Glassy ones have 0.15 to 0.4 of it, and some lie between.", "The hybrid's gaps of these glasses can miss those of real films by about 2 eV either way. Silica's is 9.9 eV against a measured 8.9 (Afanas'ev and Stesmans, 2000), and MgO's barriers on GaN are 2.3 eV for holes and 0.1 for electrons, against a measured 1.2 and 2.8 (Supardan and colleagues, 2019)."], "quench_ps": 14.7, "partly_crystallised": false, "strongest_bragg_peak_of_the_cations": 0.116, "barriers_ev": {"electrons": 1.979, "holes": 1.919}, "r2scan_gap_at_one_k_point_ev": 2.378, "largest_force_left_ev_angstrom": 0.03, "structure_from_learned_potential": {"lattice_angstrom": [[9.567, 5.524, 0.0], [-9.567, 5.524, 0.0], [0.0, 0.0, 45.972]], "sites_fractional": [["Ga", 0.0029, 0.4932, 0.6121], ["Ga", 0.1597, 0.8197, 0.6105], ["Ga", 0.0092, 0.999, 0.612], ["Ga", 0.1703, 0.3314, 0.6091], ["Ga", 0.3337, 0.6641, 0.6085], ["Ga", 0.3363, 0.1654, 0.6084], ["Ga", 0.5021, 0.4996, 0.6105], ["Ga", 0.6732, 0.827, 0.6098], ["Ga", 0.4958, 0.9935, 0.6099], ["Ga", 0.6673, 0.3247, 0.6117], ["Ga", 0.8305, 0.6578, 0.6102], ["Ga", 0.8392, 0.1637, 0.6106], ["N", 0.1664, 0.6581, 0.5953], ["N", 0.3275, 0.9909, 0.5963], ["N", 0.1699, 0.1659, 0.5956], ["N", 0.3366, 0.4986, 0.5959], ["N", 0.5048, 0.8306, 0.5969], ["N", 0.5059, 0.3342, 0.5967], ["N", 0.6677, 0.6604, 0.5952], ["N", 0.8395, 0.9965, 0.5971], ["N", 0.6666, 0.1593, 0.5974], ["N", 0.8358, 0.4925, 0.5977], ["N", 0.9962, 0.8262, 0.5968], ["N", 0.0024, 0.3304, 0.5957], ["Ga", 0.166, 0.6651, 0.5535], ["Ga", 0.332, 0.9982, 0.5539], ["Ga", 0.1664, 0.1663, 0.5535], ["Ga", 0.3338, 0.4997, 0.5536], ["Ga", 0.501, 0.8331, 0.554], ["Ga", 0.5015, 0.3343, 0.5541], ["Ga", 0.6668, 0.6658, 0.5534], ["Ga", 0.8347, 0.9998, 0.5544], ["Ga", 0.667, 0.1661, 0.5543], ["Ga", 0.8342, 0.499, 0.5546], ["Ga", 0.9992, 0.8326, 0.5543], ["Ga", 0.0004, 0.3337, 0.5538], ["N", 0.0, 0.5, 0.5399], ["N", 0.1667, 0.8333, 0.5399], ["N", 0.0, 0.0, 0.5399], ["N", 0.1667, 0.3333, 0.5399], ["N", 0.3333, 0.6667, 0.5399], ["N", 0.3333, 0.1667, 0.5399], ["N", 0.5, 0.5, 0.5399], ["N", 0.6667, 0.8333, 0.5399], ["N", 0.5, 0.0, 0.5399], ["N", 0.6667, 0.3333, 0.5399], ["N", 0.8333, 0.6667, 0.5399], ["N", 0.8333, 0.1667, 0.5399], ["Ga", 0.0, 0.5, 0.4973], ["Ga", 0.1667, 0.8333, 0.4973], ["Ga", 0.0, 0.0, 0.4973], ["Ga", 0.1667, 0.3333, 0.4973], ["Ga", 0.3333, 0.6667, 0.4973], ["Ga", 0.3333, 0.1667, 0.4973], ["Ga", 0.5, 0.5, 0.4973], ["Ga", 0.6667, 0.8333, 0.4973], ["Ga", 0.5, 0.0, 0.4973], ["Ga", 0.6667, 0.3333, 0.4973], ["Ga", 0.8333, 0.6667, 0.4973], ["Ga", 0.8333, 0.1667, 0.4973], ["N", 0.1667, 0.6667, 0.4834], ["N", 0.3333, 1.0, 0.4834], ["N", 0.1667, 0.1667, 0.4834], ["N", 0.3333, 0.5, 0.4834], ["N", 0.5, 0.8333, 0.4834], ["N", 0.5, 0.3333, 0.4834], ["N", 0.6667, 0.6667, 0.4834], ["N", 0.8333, 1.0, 0.4834], ["N", 0.6667, 0.1667, 0.4834], ["N", 0.8333, 0.5, 0.4834], ["N", 0.0, 0.8333, 0.4834], ["N", 1.0, 0.3333, 0.4834], ["Ga", 0.1667, 0.6667, 0.4408], ["Ga", 0.3333, 1.0, 0.4408], ["Ga", 0.1667, 0.1667, 0.4408], ["Ga", 0.3333, 0.5, 0.4408], ["Ga", 0.5, 0.8333, 0.4408], ["Ga", 0.5, 0.3333, 0.4408], ["Ga", 0.6667, 0.6667, 0.4408], ["Ga", 0.8333, 1.0, 0.4408], ["Ga", 0.6667, 0.1667, 0.4408], ["Ga", 0.8333, 0.5, 0.4408], ["Ga", 0.0, 0.8333, 0.4408], ["Ga", 1.0, 0.3333, 0.4408], ["N", 0.0, 0.5, 0.4269], ["N", 0.1667, 0.8333, 0.4269], ["N", 0.0, 0.0, 0.4269], ["N", 0.1667, 0.3333, 0.4269], ["N", 0.3333, 0.6667, 0.4269], ["N", 0.3333, 0.1667, 0.4269], ["N", 0.5, 0.5, 0.4269], ["N", 0.6667, 0.8333, 0.4269], ["N", 0.5, 0.0, 0.4269], ["N", 0.6667, 0.3333, 0.4269], ["N", 0.8333, 0.6667, 0.4269], ["N", 0.8333, 0.1667, 0.4269], ["Ga", 0.0, 0.5, 0.3843], ["Ga", 0.1667, 0.8333, 0.3843], ["Ga", 0.0, 0.0, 0.3843], ["Ga", 0.1667, 0.3333, 0.3843], ["Ga", 0.3333, 0.6667, 0.3843], ["Ga", 0.3333, 0.1667, 0.3843], ["Ga", 0.5, 0.5, 0.3843], ["Ga", 0.6667, 0.8333, 0.3843], ["Ga", 0.5, 0.0, 0.3843], ["Ga", 0.6667, 0.3333, 0.3843], ["Ga", 0.8333, 0.6667, 0.3843], ["Ga", 0.8333, 0.1667, 0.3843], ["N", 0.1667, 0.6667, 0.3704], ["N", 0.3333, 1.0, 0.3704], ["N", 0.1667, 0.1667, 0.3704], ["N", 0.3333, 0.5, 0.3704], ["N", 0.5, 0.8333, 0.3704], ["N", 0.5, 0.3333, 0.3704], ["N", 0.6667, 0.6667, 0.3704], ["N", 0.8333, 1.0, 0.3704], ["N", 0.6667, 0.1667, 0.3704], ["N", 0.8333, 0.5, 0.3704], ["N", 0.0, 0.8333, 0.3704], ["N", 1.0, 0.3333, 0.3704], ["H", 0.3333, 1.0, 0.3482], ["H", 0.1667, 0.1667, 0.3482], ["H", 0.3333, 0.5, 0.3482], ["H", 0.5, 0.8333, 0.3482], ["H", 0.6667, 0.6667, 0.3482], ["H", 0.6667, 0.1667, 0.3482], ["H", 0.8333, 0.5, 0.3482], ["H", 0.0, 0.8333, 0.3482], ["H", 1.0, 0.3333, 0.3482], ["Ga", 0.0036, 0.5018, 0.0007], ["Ga", 0.1694, 0.8333, 0.0015], ["Ga", 0.9999, 0.0029, 0.9999], ["Ga", 0.1635, 0.3344, 0.0005], ["Ga", 0.3382, 0.665, 0.0006], ["Ga", 0.3313, 0.1675, 0.0001], ["Ga", 0.4988, 0.4965, 0.0015], ["Ga", 0.6688, 0.8381, 0.9992], ["Ga", 0.5046, 0.0134, 0.9988], ["Ga", 0.6734, 0.3418, 0.0004], ["Ga", 0.8409, 0.6707, 0.9999], ["Ga", 0.8364, 0.1756, 0.9991], ["N", 0.1729, 0.6676, 0.0144], ["N", 0.335, 0.0029, 0.0136], ["N", 0.1662, 0.1684, 0.0138], ["N", 0.3335, 0.4977, 0.0148], ["N", 0.5025, 0.8413, 0.0123], ["N", 0.5011, 0.3321, 0.0141], ["N", 0.6687, 0.6683, 0.0126], ["N", 0.834, 0.0061, 0.0134], ["N", 0.6695, 0.1722, 0.0143], ["N", 0.8389, 0.5056, 0.015], ["N", 0.0035, 0.8383, 0.0144], ["N", 0.0003, 0.336, 0.0153], ["Ga", 0.1672, 0.6662, 0.0566], ["Ga", 0.334, 0.0005, 0.0563], ["Ga", 0.1665, 0.1669, 0.0563], ["Ga", 0.3328, 0.4993, 0.0569], ["Ga", 0.5007, 0.8351, 0.0557], ["Ga", 0.5003, 0.3327, 0.0565], ["Ga", 0.6674, 0.6672, 0.0559], ["Ga", 0.8336, 0.0015, 0.056], ["Ga", 0.6675, 0.1673, 0.0563], ["Ga", 0.8343, 0.5007, 0.0568], ["Ga", 0.0003, 0.834, 0.0566], ["Ga", 0.9996, 0.3334, 0.0568], ["N", 0.0, 0.5, 0.0704], ["N", 0.1667, 0.8333, 0.0704], ["N", 0.0, 0.0, 0.0704], ["N", 0.1667, 0.3333, 0.0704], ["N", 0.3333, 0.6667, 0.0704], ["N", 0.3333, 0.1667, 0.0704], ["N", 0.5, 0.5, 0.0704], ["N", 0.6667, 0.8333, 0.0704], ["N", 0.5, 0.0, 0.0704], ["N", 0.6667, 0.3333, 0.0704], ["N", 0.8333, 0.6667, 0.0704], ["N", 0.8333, 0.1667, 0.0704], ["Ga", 0.0, 0.5, 0.113], ["Ga", 0.1667, 0.8333, 0.113], ["Ga", 0.0, 0.0, 0.113], ["Ga", 0.1667, 0.3333, 0.113], ["Ga", 0.3333, 0.6667, 0.113], ["Ga", 0.3333, 0.1667, 0.113], ["Ga", 0.5, 0.5, 0.113], ["Ga", 0.6667, 0.8333, 0.113], ["Ga", 0.5, 0.0, 0.113], ["Ga", 0.6667, 0.3333, 0.113], ["Ga", 0.8333, 0.6667, 0.113], ["Ga", 0.8333, 0.1667, 0.113], ["N", 0.1667, 0.6667, 0.1269], ["N", 0.3333, 1.0, 0.1269], ["N", 0.1667, 0.1667, 0.1269], ["N", 0.3333, 0.5, 0.1269], ["N", 0.5, 0.8333, 0.1269], ["N", 0.5, 0.3333, 0.1269], ["N", 0.6667, 0.6667, 0.1269], ["N", 0.8333, 1.0, 0.1269], ["N", 0.6667, 0.1667, 0.1269], ["N", 0.8333, 0.5, 0.1269], ["N", 0.0, 0.8333, 0.1269], ["N", 1.0, 0.3333, 0.1269], ["Ga", 0.1667, 0.6667, 0.1695], ["Ga", 0.3333, 1.0, 0.1695], ["Ga", 0.1667, 0.1667, 0.1695], ["Ga", 0.3333, 0.5, 0.1695], ["Ga", 0.5, 0.8333, 0.1695], ["Ga", 0.5, 0.3333, 0.1695], ["Ga", 0.6667, 0.6667, 0.1695], ["Ga", 0.8333, 1.0, 0.1695], ["Ga", 0.6667, 0.1667, 0.1695], ["Ga", 0.8333, 0.5, 0.1695], ["Ga", 0.0, 0.8333, 0.1695], ["Ga", 1.0, 0.3333, 0.1695], ["N", 0.0, 0.5, 0.1834], ["N", 0.1667, 0.8333, 0.1834], ["N", 0.0, 0.0, 0.1834], ["N", 0.1667, 0.3333, 0.1834], ["N", 0.3333, 0.6667, 0.1834], ["N", 0.3333, 0.1667, 0.1834], ["N", 0.5, 0.5, 0.1834], ["N", 0.6667, 0.8333, 0.1834], ["N", 0.5, 0.0, 0.1834], ["N", 0.6667, 0.3333, 0.1834], ["N", 0.8333, 0.6667, 0.1834], ["N", 0.8333, 0.1667, 0.1834], ["Ga", 0.0, 0.5, 0.226], ["Ga", 0.1667, 0.8333, 0.226], ["Ga", 0.0, 0.0, 0.226], ["Ga", 0.1667, 0.3333, 0.226], ["Ga", 0.3333, 0.6667, 0.226], ["Ga", 0.3333, 0.1667, 0.226], ["Ga", 0.5, 0.5, 0.226], ["Ga", 0.6667, 0.8333, 0.226], ["Ga", 0.5, 0.0, 0.226], ["Ga", 0.6667, 0.3333, 0.226], ["Ga", 0.8333, 0.6667, 0.226], ["Ga", 0.8333, 0.1667, 0.226], ["N", 0.1667, 0.6667, 0.2399], ["N", 0.3333, 1.0, 0.2399], ["N", 0.1667, 0.1667, 0.2399], ["N", 0.3333, 0.5, 0.2399], ["N", 0.5, 0.8333, 0.2399], ["N", 0.5, 0.3333, 0.2399], ["N", 0.6667, 0.6667, 0.2399], ["N", 0.8333, 1.0, 0.2399], ["N", 0.6667, 0.1667, 0.2399], ["N", 0.8333, 0.5, 0.2399], ["N", 0.0, 0.8333, 0.2399], ["N", 1.0, 0.3333, 0.2399], ["H", 0.3333, 1.0, 0.2621], ["H", 0.1667, 0.1667, 0.2621], ["H", 0.3333, 0.5, 0.2621], ["H", 0.5, 0.8333, 0.2621], ["H", 0.6667, 0.6667, 0.2621], ["H", 0.6667, 0.1667, 0.2621], ["H", 0.8333, 0.5, 0.2621], ["H", 0.0, 0.8333, 0.2621], ["H", 1.0, 0.3333, 0.2621], ["Be", 0.2015, 0.3396, 0.6824], ["O", 0.8086, 0.905, 0.9126], ["O", 0.2544, 0.9806, 0.6809], ["Be", 0.7412, 0.4757, 0.6638], ["O", 0.3471, 0.891, 0.806], ["O", 0.2522, 0.3974, 0.7936], ["O", 0.0107, 0.3761, 0.7943], ["Be", 0.7896, 0.1628, 0.7299], ["La", 0.7312, 0.9807, 0.6822], ["La", 0.6424, 0.2992, 0.7987], ["O", 0.4537, 0.5793, 0.7579], ["Be", 0.3686, 0.5505, 0.6617], ["O", 0.7809, 0.4562, 0.8883], ["Be", 0.4027, 0.0733, 0.6641], ["O", 0.5002, 0.5371, 0.6507], ["Be", 0.424, 0.146, 0.9398], ["O", 0.8772, 0.4502, 0.8305], ["Be", 0.8791, 0.3142, 0.7713], ["Be", 0.4401, 0.9992, 0.8303], ["O", 0.6949, 0.8093, 0.6491], ["Be", 0.6354, 0.8216, 0.9248], ["Be", 0.0082, 0.6471, 0.9507], ["O", 0.0395, 0.3462, 0.914], ["Be", 0.9072, 0.9841, 0.7372], ["Be", 0.2018, 0.7486, 0.7929], ["Be", 0.2167, 0.0995, 0.6652], ["O", 0.5722, 0.9284, 0.9171], ["Be", 0.8374, 0.9294, 0.9462], ["O", 0.4768, 0.4729, 0.9608], ["O", 0.7701, 0.0136, 0.7359], ["O", 0.1112, 0.7409, 0.6471], ["O", 0.6631, 0.1863, 0.9148], ["O", 0.0172, 0.5109, 0.9603], ["Be", 0.0507, 0.1337, 0.7025], ["O", 0.9358, 0.9753, 0.7027], ["La", 0.0419, 0.604, 0.8726], ["Be", 0.1645, 0.4754, 0.7801], ["O", 0.3755, 0.0761, 0.8476], ["Be", 0.9512, 0.348, 0.8284], ["O", 0.3729, 0.6519, 0.9614], ["La", 0.1163, 0.9085, 0.8258], ["Be", 0.597, 0.5958, 0.7645], ["Be", 0.5213, 0.0355, 0.9266], ["O", 0.4236, 0.3039, 0.8094], ["O", 0.0376, 0.6849, 0.9176], ["O", 0.0454, 0.2829, 0.6956], ["O", 0.9038, 0.6643, 0.7334], ["Be", 0.3852, 0.3245, 0.9433], ["Be", 0.7526, 0.4278, 0.8531], ["O", 0.3728, 0.0078, 0.9154], ["Be", 0.4379, 0.9815, 0.7781], ["La", 0.099, 0.9273, 0.9257], ["Be", 0.3159, 0.423, 0.7596], ["O", 0.849, 0.1803, 0.8277], ["Be", 0.374, 0.4132, 0.811], ["O", 0.3442, 0.2972, 0.75], ["O", 0.1971, 0.0799, 0.7864], ["O", 0.0683, 0.0038, 0.6498], ["Be", 0.9907, 0.3558, 0.9488], ["O", 0.448, 0.5355, 0.8333], ["La", 0.0412, 0.1643, 0.7978], ["Be", 0.0142, 0.3161, 0.6596], ["Be", 0.8039, 0.8469, 0.7912], ["O", 0.2647, 0.6506, 0.8845], ["La", 0.6935, 0.5293, 0.9284], ["La", 0.0168, 0.8178, 0.6838], ["Be", 0.8697, 0.0251, 0.8906], ["O", 0.2363, 0.0356, 0.733], ["Be", 0.7005, 0.2308, 0.9499], ["Be", 0.1528, 0.3251, 0.9304], ["Be", 0.7237, 0.1406, 0.8505], ["O", 0.8771, 0.1772, 0.6496], ["O", 0.5253, 0.0842, 0.9595], ["La", 0.3396, 0.6789, 0.7266], ["O", 0.8194, 0.4128, 0.7624], ["O", 0.9807, 0.9902, 0.9598], ["O", 0.7326, 0.4564, 0.6974], ["O", 0.9117, 0.8861, 0.7633], ["O", 0.836, 0.223, 0.9599], ["O", 0.3183, 0.1688, 0.9595], ["O", 0.3268, 0.6692, 0.6505], ["Be", 0.6431, 0.2481, 0.6862], ["O", 0.1569, 0.8694, 0.8747], ["Be", 0.6783, 0.9944, 0.764], ["O", 0.489, 0.833, 0.6929], ["O", 0.7296, 0.1576, 0.7783], ["O", 0.2491, 0.1195, 0.892], ["O", 0.6674, 0.6845, 0.7917], ["O", 0.4832, 0.1715, 0.6954], ["O", 0.3276, 0.4886, 0.6929], ["Be", 0.4197, 0.8281, 0.6645], ["O", 0.0221, 0.1326, 0.886], ["O", 0.293, 0.3493, 0.9175], ["O", 0.187, 0.1683, 0.8405], ["Be", 0.9616, 0.7666, 0.7629], ["O", 0.6763, 0.3258, 0.6524], ["O", 0.4852, 0.2925, 0.9215], ["O", 0.6747, 0.2548, 0.8568], ["O", 0.4648, 0.9762, 0.6502], ["O", 0.6915, 0.8497, 0.9595], ["O", 0.1454, 0.6502, 0.6974], ["O", 0.3594, 0.1753, 0.6476], ["O", 0.8751, 0.6677, 0.9604], ["Be", 0.3579, 0.2158, 0.841], ["O", 0.6892, 0.5186, 0.8369], ["Be", 0.1465, 0.137, 0.8722], ["La", 0.2862, 0.4701, 0.8735], ["O", 0.543, 0.6579, 0.9186], ["Be", 0.7278, 0.0723, 0.8076], ["Be", 0.3542, 0.2002, 0.7792], ["Be", 0.9517, 0.5775, 0.8092], ["Be", 0.6919, 0.2921, 0.8893], ["Be", 0.4581, 0.5927, 0.9462], ["O", 0.2166, 0.2017, 0.6937], ["La", 0.4838, 0.7449, 0.8014], ["Be", 0.6637, 0.6634, 0.6633], ["O", 0.8772, 0.831, 0.8213], ["La", 0.4817, 0.4026, 0.7039], ["O", 0.4507, 0.1265, 0.7756], ["O", 0.6555, 0.5161, 0.748], ["O", 0.125, 0.8207, 0.7721], ["Be", 0.3776, 0.2734, 0.8969], ["O", 0.7933, 0.1062, 0.8805], ["Be", 0.6895, 0.0675, 0.9046], ["La", 0.3013, 0.7558, 0.9278], ["O", 0.7371, 0.2018, 0.7025], ["O", 0.8689, 0.6301, 0.7898], ["La", 0.9375, 0.4562, 0.7115], ["Be", 0.7725, 0.6631, 0.8133], ["O", 0.0476, 0.3749, 0.8577], ["O", 0.7877, 0.6214, 0.6504], ["O", 0.5085, 0.9058, 0.7631], ["O", 0.6723, 0.651, 0.6978], ["Be", 0.3011, 0.0151, 0.8799], ["O", 0.9265, 0.2809, 0.7423], ["O", 0.0963, 0.6836, 0.8207], ["Be", 0.9836, 0.26, 0.8841], ["O", 0.4374, 0.3464, 0.8662], ["Be", 0.7483, 0.5967, 0.7182], ["O", 0.6916, 0.361, 0.9607], ["Be", 0.1431, 0.6304, 0.6628], ["Be", 0.188, 0.9743, 0.763], ["Be", 0.3361, 0.0588, 0.708], ["O", 0.1616, 0.8083, 0.9618], ["Be", 0.5376, 0.4696, 0.8455], ["O", 0.248, 0.644, 0.7806], ["Be", 0.0665, 0.2963, 0.7323], ["O", 0.7338, 0.9448, 0.7927], ["Be", 0.219, 0.1699, 0.7331], ["O", 0.0188, 0.4699, 0.6534], ["O", 0.5914, 0.0217, 0.8302], ["Be", 0.8067, 0.5446, 0.7597], ["O", 0.1198, 0.3294, 0.9621], ["O", 0.067, 0.1525, 0.7402], ["O", 0.1857, 0.435, 0.7459], ["O", 0.1755, 0.353, 0.6489]]}, "structure_after_r2scan": {"lattice_angstrom": [[9.567, 5.524, 0.0], [-9.567, 5.524, 0.0], [0.0, 0.0, 45.972]], "sites_fractional": [["Ga", 0.0016, 0.4935, 0.6119], ["Ga", 0.1587, 0.8199, 0.6103], ["Ga", 0.0083, 0.9999, 0.6118], ["Ga", 0.168, 0.3308, 0.609], ["Ga", 0.3335, 0.6649, 0.6086], ["Ga", 0.3348, 0.1654, 0.6082], ["Ga", 0.5013, 0.5005, 0.6106], ["Ga", 0.6727, 0.8286, 0.6095], ["Ga", 0.4945, 0.9946, 0.6097], ["Ga", 0.666, 0.3257, 0.6119], ["Ga", 0.8297, 0.6589, 0.61], ["Ga", 0.8374, 0.1639, 0.6104], ["N", 0.1657, 0.6584, 0.5954], ["N", 0.3266, 0.9913, 0.5961], ["N", 0.1689, 0.1662, 0.5955], ["N", 0.3353, 0.4988, 0.5962], ["N", 0.504, 0.8319, 0.5968], ["N", 0.5049, 0.3348, 0.5968], ["N", 0.6667, 0.6613, 0.5951], ["N", 0.8392, 0.9978, 0.5969], ["N", 0.6652, 0.1605, 0.5974], ["N", 0.8345, 0.493, 0.5977], ["N", 0.9957, 0.8272, 0.5968], ["N", 0.0008, 0.3308, 0.5956], ["Ga", 0.1659, 0.6652, 0.5536], ["Ga", 0.3318, 0.9982, 0.5538], ["Ga", 0.1663, 0.1664, 0.5535], ["Ga", 0.3337, 0.4997, 0.5537], ["Ga", 0.5009, 0.8335, 0.554], ["Ga", 0.5015, 0.3346, 0.5542], ["Ga", 0.6667, 0.6658, 0.5534], ["Ga", 0.8349, 0.0001, 0.5544], ["Ga", 0.6668, 0.1663, 0.5544], ["Ga", 0.8339, 0.499, 0.5546], ["Ga", 0.9992, 0.8328, 0.5543], ["Ga", 0.0002, 0.3337, 0.5538], ["N", 0.0, 0.5, 0.5399], ["N", 0.1667, 0.8333, 0.5399], ["N", 0.0, 0.0, 0.5399], ["N", 0.1667, 0.3333, 0.5399], ["N", 0.3333, 0.6667, 0.5399], ["N", 0.3333, 0.1667, 0.5399], ["N", 0.5, 0.5, 0.5399], ["N", 0.6667, 0.8333, 0.5399], ["N", 0.5, 0.0, 0.5399], ["N", 0.6667, 0.3333, 0.5399], ["N", 0.8333, 0.6667, 0.5399], ["N", 0.8333, 0.1667, 0.5399], ["Ga", 0.0, 0.5, 0.4973], ["Ga", 0.1667, 0.8333, 0.4973], ["Ga", 0.0, 0.0, 0.4973], ["Ga", 0.1667, 0.3333, 0.4973], ["Ga", 0.3333, 0.6667, 0.4973], ["Ga", 0.3333, 0.1667, 0.4973], ["Ga", 0.5, 0.5, 0.4973], ["Ga", 0.6667, 0.8333, 0.4973], ["Ga", 0.5, 0.0, 0.4973], ["Ga", 0.6667, 0.3333, 0.4973], ["Ga", 0.8333, 0.6667, 0.4973], ["Ga", 0.8333, 0.1667, 0.4973], ["N", 0.1667, 0.6667, 0.4834], ["N", 0.3333, 1.0, 0.4834], ["N", 0.1667, 0.1667, 0.4834], ["N", 0.3333, 0.5, 0.4834], ["N", 0.5, 0.8333, 0.4834], ["N", 0.5, 0.3333, 0.4834], ["N", 0.6667, 0.6667, 0.4834], ["N", 0.8333, 1.0, 0.4834], ["N", 0.6667, 0.1667, 0.4834], ["N", 0.8333, 0.5, 0.4834], ["N", 0.0, 0.8333, 0.4834], ["N", 1.0, 0.3333, 0.4834], ["Ga", 0.1667, 0.6667, 0.4408], ["Ga", 0.3333, 1.0, 0.4408], ["Ga", 0.1667, 0.1667, 0.4408], ["Ga", 0.3333, 0.5, 0.4408], ["Ga", 0.5, 0.8333, 0.4408], ["Ga", 0.5, 0.3333, 0.4408], ["Ga", 0.6667, 0.6667, 0.4408], ["Ga", 0.8333, 1.0, 0.4408], ["Ga", 0.6667, 0.1667, 0.4408], ["Ga", 0.8333, 0.5, 0.4408], ["Ga", 0.0, 0.8333, 0.4408], ["Ga", 1.0, 0.3333, 0.4408], ["N", 0.0, 0.5, 0.4269], ["N", 0.1667, 0.8333, 0.4269], ["N", 0.0, 0.0, 0.4269], ["N", 0.1667, 0.3333, 0.4269], ["N", 0.3333, 0.6667, 0.4269], ["N", 0.3333, 0.1667, 0.4269], ["N", 0.5, 0.5, 0.4269], ["N", 0.6667, 0.8333, 0.4269], ["N", 0.5, 0.0, 0.4269], ["N", 0.6667, 0.3333, 0.4269], ["N", 0.8333, 0.6667, 0.4269], ["N", 0.8333, 0.1667, 0.4269], ["Ga", 0.0, 0.5, 0.3843], ["Ga", 0.1667, 0.8333, 0.3843], ["Ga", 0.0, 0.0, 0.3843], ["Ga", 0.1667, 0.3333, 0.3843], ["Ga", 0.3333, 0.6667, 0.3843], ["Ga", 0.3333, 0.1667, 0.3843], ["Ga", 0.5, 0.5, 0.3843], ["Ga", 0.6667, 0.8333, 0.3843], ["Ga", 0.5, 0.0, 0.3843], ["Ga", 0.6667, 0.3333, 0.3843], ["Ga", 0.8333, 0.6667, 0.3843], ["Ga", 0.8333, 0.1667, 0.3843], ["N", 0.1667, 0.6667, 0.3704], ["N", 0.3333, 1.0, 0.3704], ["N", 0.1667, 0.1667, 0.3704], ["N", 0.3333, 0.5, 0.3704], ["N", 0.5, 0.8333, 0.3704], ["N", 0.5, 0.3333, 0.3704], ["N", 0.6667, 0.6667, 0.3704], ["N", 0.8333, 1.0, 0.3704], ["N", 0.6667, 0.1667, 0.3704], ["N", 0.8333, 0.5, 0.3704], ["N", 0.0, 0.8333, 0.3704], ["N", 1.0, 0.3333, 0.3704], ["H", 0.3333, 1.0, 0.3482], ["H", 0.1667, 0.1667, 0.3482], ["H", 0.3333, 0.5, 0.3482], ["H", 0.5, 0.8333, 0.3482], ["H", 0.6667, 0.6667, 0.3482], ["H", 0.6667, 0.1667, 0.3482], ["H", 0.8333, 0.5, 0.3482], ["H", 0.0, 0.8333, 0.3482], ["H", 1.0, 0.3333, 0.3482], ["Ga", 0.001, 0.5027, 0.0008], ["Ga", 0.1672, 0.834, 0.0014], ["Ga", 0.9973, 0.004, 0.9999], ["Ga", 0.1599, 0.3352, 0.0003], ["Ga", 0.3352, 0.6661, 0.0005], ["Ga", 0.3287, 0.1688, 0.0001], ["Ga", 0.4954, 0.4973, 0.0015], ["Ga", 0.6664, 0.8395, 0.9993], ["Ga", 0.5019, 0.0147, 0.9989], ["Ga", 0.6707, 0.3434, 0.0007], ["Ga", 0.8392, 0.672, 0.9997], ["Ga", 0.8331, 0.1764, 0.9991], ["N", 0.1703, 0.6683, 0.0145], ["N", 0.3325, 0.0041, 0.0136], ["N", 0.1637, 0.1697, 0.0137], ["N", 0.3306, 0.4988, 0.0147], ["N", 0.4999, 0.8422, 0.0123], ["N", 0.4984, 0.3332, 0.0141], ["N", 0.6663, 0.669, 0.0123], ["N", 0.8319, 0.0072, 0.0134], ["N", 0.667, 0.1735, 0.0143], ["N", 0.8368, 0.5069, 0.015], ["N", 0.0017, 0.8395, 0.0143], ["N", 0.9972, 0.3366, 0.0153], ["Ga", 0.167, 0.6663, 0.0566], ["Ga", 0.3337, 0.0007, 0.0563], ["Ga", 0.1661, 0.1671, 0.0563], ["Ga", 0.3323, 0.4994, 0.0568], ["Ga", 0.5002, 0.8352, 0.0557], ["Ga", 0.4999, 0.3329, 0.0566], ["Ga", 0.6672, 0.6672, 0.0558], ["Ga", 0.8334, 0.0017, 0.056], ["Ga", 0.6672, 0.1675, 0.0564], ["Ga", 0.834, 0.5009, 0.0568], ["Ga", 1.0, 0.8341, 0.0565], ["Ga", 0.9992, 0.3335, 0.0569], ["N", 0.0, 0.5, 0.0704], ["N", 0.1667, 0.8333, 0.0704], ["N", 0.0, 0.0, 0.0704], ["N", 0.1667, 0.3333, 0.0704], ["N", 0.3333, 0.6667, 0.0704], ["N", 0.3333, 0.1667, 0.0704], ["N", 0.5, 0.5, 0.0704], ["N", 0.6667, 0.8333, 0.0704], ["N", 0.5, 0.0, 0.0704], ["N", 0.6667, 0.3333, 0.0704], ["N", 0.8333, 0.6667, 0.0704], ["N", 0.8333, 0.1667, 0.0704], ["Ga", 0.0, 0.5, 0.113], ["Ga", 0.1667, 0.8333, 0.113], ["Ga", 0.0, 0.0, 0.113], ["Ga", 0.1667, 0.3333, 0.113], ["Ga", 0.3333, 0.6667, 0.113], ["Ga", 0.3333, 0.1667, 0.113], ["Ga", 0.5, 0.5, 0.113], ["Ga", 0.6667, 0.8333, 0.113], ["Ga", 0.5, 0.0, 0.113], ["Ga", 0.6667, 0.3333, 0.113], ["Ga", 0.8333, 0.6667, 0.113], ["Ga", 0.8333, 0.1667, 0.113], ["N", 0.1667, 0.6667, 0.1269], ["N", 0.3333, 1.0, 0.1269], ["N", 0.1667, 0.1667, 0.1269], ["N", 0.3333, 0.5, 0.1269], ["N", 0.5, 0.8333, 0.1269], ["N", 0.5, 0.3333, 0.1269], ["N", 0.6667, 0.6667, 0.1269], ["N", 0.8333, 1.0, 0.1269], ["N", 0.6667, 0.1667, 0.1269], ["N", 0.8333, 0.5, 0.1269], ["N", 0.0, 0.8333, 0.1269], ["N", 1.0, 0.3333, 0.1269], ["Ga", 0.1667, 0.6667, 0.1695], ["Ga", 0.3333, 1.0, 0.1695], ["Ga", 0.1667, 0.1667, 0.1695], ["Ga", 0.3333, 0.5, 0.1695], ["Ga", 0.5, 0.8333, 0.1695], ["Ga", 0.5, 0.3333, 0.1695], ["Ga", 0.6667, 0.6667, 0.1695], ["Ga", 0.8333, 1.0, 0.1695], ["Ga", 0.6667, 0.1667, 0.1695], ["Ga", 0.8333, 0.5, 0.1695], ["Ga", 0.0, 0.8333, 0.1695], ["Ga", 1.0, 0.3333, 0.1695], ["N", 0.0, 0.5, 0.1834], ["N", 0.1667, 0.8333, 0.1834], ["N", 0.0, 0.0, 0.1834], ["N", 0.1667, 0.3333, 0.1834], ["N", 0.3333, 0.6667, 0.1834], ["N", 0.3333, 0.1667, 0.1834], ["N", 0.5, 0.5, 0.1834], ["N", 0.6667, 0.8333, 0.1834], ["N", 0.5, 0.0, 0.1834], ["N", 0.6667, 0.3333, 0.1834], ["N", 0.8333, 0.6667, 0.1834], ["N", 0.8333, 0.1667, 0.1834], ["Ga", 0.0, 0.5, 0.226], ["Ga", 0.1667, 0.8333, 0.226], ["Ga", 0.0, 0.0, 0.226], ["Ga", 0.1667, 0.3333, 0.226], ["Ga", 0.3333, 0.6667, 0.226], ["Ga", 0.3333, 0.1667, 0.226], ["Ga", 0.5, 0.5, 0.226], ["Ga", 0.6667, 0.8333, 0.226], ["Ga", 0.5, 0.0, 0.226], ["Ga", 0.6667, 0.3333, 0.226], ["Ga", 0.8333, 0.6667, 0.226], ["Ga", 0.8333, 0.1667, 0.226], ["N", 0.1667, 0.6667, 0.2399], ["N", 0.3333, 1.0, 0.2399], ["N", 0.1667, 0.1667, 0.2399], ["N", 0.3333, 0.5, 0.2399], ["N", 0.5, 0.8333, 0.2399], ["N", 0.5, 0.3333, 0.2399], ["N", 0.6667, 0.6667, 0.2399], ["N", 0.8333, 1.0, 0.2399], ["N", 0.6667, 0.1667, 0.2399], ["N", 0.8333, 0.5, 0.2399], ["N", 0.0, 0.8333, 0.2399], ["N", 1.0, 0.3333, 0.2399], ["H", 0.3333, 1.0, 0.2621], ["H", 0.1667, 0.1667, 0.2621], ["H", 0.3333, 0.5, 0.2621], ["H", 0.5, 0.8333, 0.2621], ["H", 0.6667, 0.6667, 0.2621], ["H", 0.6667, 0.1667, 0.2621], ["H", 0.8333, 0.5, 0.2621], ["H", 0.0, 0.8333, 0.2621], ["H", 1.0, 0.3333, 0.2621], ["Be", 0.1977, 0.3426, 0.6817], ["O", 0.8024, 0.9119, 0.9126], ["O", 0.2488, 0.9805, 0.6815], ["Be", 0.7383, 0.4796, 0.664], ["O", 0.3379, 0.8939, 0.8062], ["O", 0.2428, 0.4005, 0.7932], ["O", 0.0021, 0.3803, 0.7943], ["Be", 0.7809, 0.1635, 0.7302], ["La", 0.7271, 0.9818, 0.6824], ["La", 0.6351, 0.3096, 0.7974], ["O", 0.446, 0.5822, 0.7574], ["Be", 0.3816, 0.5678, 0.6628], ["O", 0.7689, 0.4604, 0.888], ["Be", 0.3953, 0.0716, 0.6643], ["O", 0.5025, 0.5417, 0.6508], ["Be", 0.4168, 0.1488, 0.9397], ["O", 0.8651, 0.4528, 0.8301], ["Be", 0.8714, 0.3171, 0.7713], ["Be", 0.4307, 0.0034, 0.8304], ["O", 0.6931, 0.8134, 0.6488], ["Be", 0.6302, 0.8262, 0.9251], ["Be", 0.005, 0.6472, 0.9507], ["O", 0.0301, 0.3456, 0.914], ["Be", 0.899, 0.986, 0.7373], ["Be", 0.1929, 0.7516, 0.7934], ["Be", 0.2105, 0.1006, 0.6652], ["O", 0.5658, 0.9324, 0.917], ["Be", 0.833, 0.9343, 0.9462], ["O", 0.4695, 0.4742, 0.9607], ["O", 0.7621, 0.0149, 0.7363], ["O", 0.1089, 0.7437, 0.6471], ["O", 0.6555, 0.1904, 0.9149], ["O", 0.0097, 0.5098, 0.9604], ["Be", 0.0475, 0.1384, 0.7029], ["O", 0.9322, 0.9798, 0.7031], ["La", 0.0325, 0.6049, 0.8723], ["Be", 0.1567, 0.48, 0.7802], ["O", 0.3655, 0.0794, 0.8476], ["Be", 0.9392, 0.3517, 0.8283], ["O", 0.3648, 0.6528, 0.961], ["La", 0.1085, 0.9127, 0.826], ["Be", 0.5895, 0.6008, 0.7644], ["Be", 0.5142, 0.0386, 0.9266], ["O", 0.4144, 0.3081, 0.8092], ["O", 0.0354, 0.6848, 0.9176], ["O", 0.0413, 0.286, 0.6958], ["O", 0.8985, 0.6707, 0.7338], ["Be", 0.3773, 0.3263, 0.9432], ["Be", 0.741, 0.4309, 0.8529], ["O", 0.366, 0.0111, 0.9152], ["Be", 0.4301, 0.9846, 0.7784], ["La", 0.0932, 0.9255, 0.9261], ["Be", 0.3079, 0.4276, 0.7594], ["O", 0.8371, 0.1851, 0.8276], ["Be", 0.3642, 0.417, 0.8108], ["O", 0.3387, 0.3022, 0.7503], ["O", 0.1877, 0.0846, 0.7865], ["O", 0.0626, 0.0047, 0.65], ["Be", 0.9821, 0.3551, 0.949], ["O", 0.4369, 0.5388, 0.8331], ["La", 0.0296, 0.1682, 0.7977], ["Be", 0.0072, 0.3137, 0.6594], ["Be", 0.7954, 0.8505, 0.7915], ["O", 0.2575, 0.6504, 0.8831], ["La", 0.6857, 0.5316, 0.929], ["La", 0.0092, 0.8185, 0.6838], ["Be", 0.8612, 0.0284, 0.8901], ["O", 0.2317, 0.0404, 0.7335], ["Be", 0.6928, 0.232, 0.9502], ["Be", 0.1443, 0.326, 0.9305], ["Be", 0.7125, 0.1449, 0.8506], ["O", 0.8677, 0.1772, 0.6496], ["O", 0.5188, 0.0863, 0.9595], ["La", 0.3346, 0.6853, 0.727], ["O", 0.8153, 0.4185, 0.7617], ["O", 0.9762, 0.9913, 0.9597], ["O", 0.732, 0.4682, 0.6976], ["O", 0.9029, 0.8901, 0.7635], ["O", 0.8279, 0.2228, 0.9598], ["O", 0.3121, 0.1713, 0.9596], ["O", 0.3335, 0.6748, 0.6501], ["Be", 0.6342, 0.2422, 0.6854], ["O", 0.1471, 0.8734, 0.875], ["Be", 0.6696, 0.9965, 0.7642], ["O", 0.4842, 0.8349, 0.693], ["O", 0.7207, 0.1614, 0.778], ["O", 0.2414, 0.1235, 0.8919], ["O", 0.658, 0.6888, 0.7917], ["O", 0.4771, 0.1727, 0.6955], ["O", 0.3247, 0.4919, 0.6921], ["Be", 0.4167, 0.8307, 0.6643], ["O", 0.0126, 0.1351, 0.8845], ["O", 0.2855, 0.3522, 0.9177], ["O", 0.181, 0.1765, 0.8405], ["Be", 0.9538, 0.772, 0.763], ["O", 0.6718, 0.3285, 0.653], ["O", 0.4774, 0.2945, 0.9212], ["O", 0.6635, 0.2581, 0.8569], ["O", 0.461, 0.9784, 0.6501], ["O", 0.6874, 0.8543, 0.9596], ["O", 0.1376, 0.6511, 0.6975], ["O", 0.3522, 0.1721, 0.6474], ["O", 0.8724, 0.6701, 0.96], ["Be", 0.3498, 0.22, 0.841], ["O", 0.6785, 0.5219, 0.8363], ["Be", 0.1381, 0.1383, 0.872], ["La", 0.2698, 0.4623, 0.8729], ["O", 0.5383, 0.6629, 0.919], ["Be", 0.717, 0.0764, 0.8077], ["Be", 0.3454, 0.2034, 0.7799], ["Be", 0.9405, 0.5811, 0.8093], ["Be", 0.6804, 0.2958, 0.8894], ["Be", 0.4511, 0.5944, 0.9461], ["O", 0.2131, 0.2043, 0.6938], ["La", 0.4767, 0.7513, 0.8024], ["Be", 0.6638, 0.6684, 0.6631], ["O", 0.8688, 0.833, 0.8214], ["La", 0.4785, 0.4075, 0.7048], ["O", 0.4417, 0.1292, 0.7763], ["O", 0.6493, 0.5211, 0.748], ["O", 0.116, 0.825, 0.7725], ["Be", 0.371, 0.2767, 0.8968], ["O", 0.786, 0.1123, 0.8805], ["Be", 0.6838, 0.0728, 0.9049], ["La", 0.2986, 0.7581, 0.9266], ["O", 0.7303, 0.2034, 0.7027], ["O", 0.858, 0.632, 0.7897], ["La", 0.9312, 0.4562, 0.7119], ["Be", 0.7621, 0.6656, 0.8133], ["O", 0.0338, 0.3768, 0.8576], ["O", 0.7867, 0.6251, 0.6502], ["O", 0.5004, 0.9091, 0.7632], ["O", 0.6728, 0.6622, 0.6978], ["Be", 0.2918, 0.0187, 0.8799], ["O", 0.9188, 0.2804, 0.7427], ["O", 0.0849, 0.6867, 0.8208], ["Be", 0.9705, 0.2608, 0.8839], ["O", 0.4298, 0.3502, 0.8661], ["Be", 0.7456, 0.6041, 0.718], ["O", 0.6847, 0.3626, 0.9609], ["Be", 0.1304, 0.6299, 0.6633], ["Be", 0.1802, 0.9784, 0.7633], ["Be", 0.3297, 0.0622, 0.7083], ["O", 0.159, 0.8076, 0.9618], ["Be", 0.5281, 0.4753, 0.8456], ["O", 0.2398, 0.6476, 0.7812], ["Be", 0.0604, 0.3, 0.7323], ["O", 0.7268, 0.95, 0.7931], ["Be", 0.214, 0.1742, 0.7336], ["O", 0.0155, 0.471, 0.6533], ["O", 0.5811, 0.0241, 0.8302], ["Be", 0.8022, 0.5511, 0.7592], ["O", 0.1117, 0.329, 0.9621], ["O", 0.0627, 0.1577, 0.7403], ["O", 0.1775, 0.4406, 0.7456], ["O", 0.1603, 0.3402, 0.6486]]}, "definitions": "The barrier for holes is the channel's valence edge less the insulator's, and that for electrons is the insulator's conduction edge less the channel's. By our own rule, the glass's valence edge passes over one filled level for every 20 anions, which in oxides usually puts it 0.2 to 0.7 eV under the highest, and with nitrogen can put it further. Its conduction edge passes over up to as many empty levels that are spread over fewer than ten atoms.", "run_times": ["r²SCAN and HSE06 on the channel's crystal (4 atoms): 11 s on 16 vCPUs (Intel Xeon).", "melt, quench and vibrations of the glass with PET-MAD, 6 runs (126 atoms): 3,064 to 4,142 s each on 4 vCPUs (AMD EPYC).", "r²SCAN relaxation of the glass in the DFT code, 6 runs (126 atoms): 111 to 193 s each on 16 vCPUs (AMD EPYC, Intel Xeon).", "levels of the glass in the DFT code, once with HSE06 and twice with dielectric-dependent PBE0, 6 runs (126 atoms): 184 to 277 s each on 16 vCPUs (AMD EPYC, Intel Xeon).", "melt and quench of the insulator on the channel with PET-MAD, 10 runs (324 atoms): 1,222 to 2,664 s each on 16 vCPUs (AMD EPYC, Intel Xeon).", "r²SCAN relaxation of the stack in the DFT code, 10 runs (414 atoms): 381 to 1,903 s each on 16 vCPUs (Intel Xeon)."]}